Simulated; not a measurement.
{"formula": "FrNi(CO3)2", "space_group": "R-3", "property": "electric field gradients and quadrupole couplings", "method": {"name": "r²SCAN+U (U = 2.4 eV on Ni)", "program": "our DFT code", "known_error": "In our tests on 74 crystals, none a known magnet or with a U, 83 quadrupole couplings lay typically 10% from the measured ones, but small ones can be far off, and in four salts with nearly degenerate d orbitals Fe's Mössbauer splittings were mostly 1.6 to 3 times too large."}, "notes": ["The gradients are for atoms at rest. Vzz is the tensor's principal value of largest size. A coupling is the size of eQVzz/h, for the isotope's tabulated quadrupole moment Q (Stone, IAEA, INDC(NDS)-0833, 2021).", "The gradient at Ni is less sure than the known error says. In our repeats of gradients over 0.3 × 10²¹ V/m² that passed our other checks, our DFT code's and VASP's sizes differed by over a quarter at 17 of 48 sites of Ni and 12 of 44 of Ir, against 4% of all others.", "We haven't compared a gradient at Fr with measurement, so the known error doesn't cover it.", "The gradients are those of the magnetic state, whose order, uneven filling of the orbitals or slight distortion can give a site a gradient or an asymmetry that the structure's symmetry forbids. Where it makes a site's atoms differ, the largest is given. An NQR line leaves out the hyperfine field of that order, which would split it.", "The values leave out spin–orbit coupling.", "The remaining notes are on the crystal's structure and ground state.", "Nearly all the compounds of Fr from which the hull is built are copies of like elements' compounds, so a missing competing phase is likelier than usual.", "r²SCAN+U can choose the wrong magnetic order, or give one to a crystal that really has none."], "caution": "Some of these results are doubtful; see the notes after them.", "structure": {"cell": {"a": 4.808, "c": 21.534}, "sites": [["Fr", "3a", 0, 0, 0], ["Ni", "3b", 0, 0, 0.5], ["C", "6c", 0, 0, 0.2185], ["O", "18f", 0.0402, 0.2837, 0.2205]], "relaxed_in": "r²SCAN+U (U = 2.4 eV on Ni)", "starting_structure": "a guess, made by putting other elements into a known structure and scaling its cell"}, "values": {"sites": {"Fr": {"Vzz_1e21_V_per_m2": -51.5, "asymmetry": 0.0}, "Ni": {"Vzz_1e21_V_per_m2": 0.09, "asymmetry": 0.01, "isotope": "61Ni", "quadrupole_coupling_size_MHz": 0.352, "highest_NQR_line_MHz": 0.176}, "C": {"Vzz_1e21_V_per_m2": 2.94, "asymmetry": 0.0}, "O": {"Vzz_1e21_V_per_m2": 10.5, "asymmetry": 0.49, "Vzz_axis": "at right angles to c (towards a neighbouring C)", "isotope": "17O", "quadrupole_coupling_size_MHz": 6.47, "highest_NQR_line_MHz": 1.86}}}, "ground_state": {"method": "r²SCAN+U", "program": "our DFT code", "energy_above_hull_meV_per_atom": 48, "magnetic_order": "ferromagnetic", "kind_of_order_is_decided_in_this_method": false}, "notes_on_the_results": {"notes": ["By Löwdin's projections, O's p orbital along the axis of Vzz holds 1.46 electrons, and the two across it 1.70 each on average. These counts move charge from anions to cations, so they compare only between sites with like neighbours, and to about 0.03 electron. In our tests such counts followed large changes of a gradient, but not always those of about 10%.", "At Fr, Ni and C, a coarser mesh of k-points may change the gradient by up to a quarter, or by 0.04 × 10²¹ V/m² where it is small.", "The remaining notes are on the crystal's structure and ground state.", "The magnetic order is undecided, since the lowest states are too close to rank with confidence.", "The electrons with a U may settle in several states, and this is the lowest that a search found in this cell.", "The crystal comes out as a metal with its U, which suits insulators: a U favours moments, and an order of charges or orbitals that would open a gap can be missed."]}, "run_times": {"this_property": ["Our DFT code, r²SCAN+U single point with electric field gradients, 2 runs (10 atoms, spin-polarised): 3.7 min (1,372 k-points) and 7.0 min (2,916 k-points) on 16 vCPUs (Intel Xeon).", "Our DFT code, r²SCAN+U single point (10 atoms, 600 k-points, spin-polarised): 2.5 min on 16 vCPUs (Intel Xeon).", "Together these used 3.5 vCPU-hours."]}}